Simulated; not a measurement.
{"formula": "BiAlRhO6", "space_group": "P-31c", "property": "band gap", "method": {"name": "HSE06, without phonons or spin–orbit coupling", "program": "dft", "known_error": "In our one test on a magnet of a 4d or 5d metal HSE06's gap was about 2 eV wider than the measured one, and in 44 magnetic insulators of 3d metals it missed by 0.7 eV on average."}, "notes": ["The least direct gap is taken within one spin.", "Spin–orbit coupling, which is left out, may narrow or close this gap.", "In our tests on 266 insulators with bismuth, it took 0.45 eV off the gap in the median, and up to 1.7.", "HSE06 with spin–orbit coupling isn't set up here for magnets.", "An atomic sphere holds only a third to three quarters of a 4d or 5d ion's spin.", "The remaining notes are on the crystal's structure and ground state.", "Without a U, r²SCAN can turn an insulating oxide or halide with moments into a metal.", "The magnetic orders were compared without spin–orbit coupling, which is strong on Rh, and can change which is lowest.", "r²SCAN can give a metal moments that are too large, or that the real one lacks, and can choose the wrong order."], "caution": "Some of these results are doubtful; see the notes after them.", "values": {"band_gap_eV": 0.5, "gap_type": "indirect", "valence_top_at": "M", "conduction_bottom_at": "Γ", "least_direct_gap_eV": 0.87, "least_direct_gap_at": "Γ", "band_gap_with_spin_orbit_eV": null, "sizes_of_the_largest_moments_within_atomic_spheres_μB": {"Rh": 0.57}}, "structure": {"cell": {"a": 5.016, "c": 9.085}, "sites": [["Bi", "2b", 0, 0, 0], ["Al", "2c", "1/3", "2/3", 0.25], ["Rh", "2d", "2/3", "1/3", 0.25], ["O", "12i", 0.0102, 0.3634, 0.1346]], "relaxed_in": "r²SCAN", "starting_structure": "a calculated one from the Alexandria database"}, "ground_state": {"method": "r²SCAN", "program": "dft", "energy_above_hull_meV_per_atom": 81, "band_gap_eV": 0.0, "band_gap_with_spin_orbit_eV": 0.0, "magnetic_order": "ferromagnetic"}, "notes_on_the_results": {"notes": ["Both edges belong to the minority spin.", "HSE06 can hold up moments and open a false gap in a compound of a 4d or 5d metal that is really a metal, as many ruthenates and molybdates are.", "The structure was relaxed as a metal's, since r²SCAN leaves it no gap.", "The remaining notes are on the crystal's structure and ground state.", "The Rh ions lie on a symmetry axis and, by a rough count from the net moment, may have their d level partly filled. Uniform strains that split it led to no clearly lower state, but no run started from a Jahn–Teller distortion that alternates from ion to ion. So r²SCAN could have missed a gap that needs such a distortion, or an order of the orbitals or charges."]}, "run_times": {"this_property": ["HSE06 single point with band energies, 3 runs (18 atoms, 75 k-points, spin-polarised): from 58 s (bands at 3 k-points) to 83 s (bands at 8 k-points) on 16 vCPUs (AMD EPYC), summing to 3.6 min.", "PBEsol+U single point, 6 runs (18 atoms, 18 k-points, spin-polarised): 10 to 15 s each on 4 vCPUs (AMD EPYC), summing to 72 s.", "PBEsol+U search for the lowest filling of the orbitals (18 atoms, 18 k-points, spin-polarised, light settings): 24 s on 4 vCPUs (AMD EPYC).", "Together these used 65 vCPU-minutes."]}}